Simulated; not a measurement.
{"formula": "BaVSeS2", "space_group": "Amm2", "property": "lattice thermal conductivity", "of": {"temperature_K": 300}, "method": {"name": "harmonic phonons by finite displacements in r²SCAN", "program": "The DFT code for the forces and phonopy 4.13 for the interpolation, with our own scripts for the force constants and sums"}, "notes": ["The electrons are smeared by 0.15 eV, which weakens any anomaly that comes from the Fermi surface.", "The k-points can move a metal's low modes far: in our tests a denser mesh raised one by half in one metal, and made a large imaginary one real in another.", "The spectrum is that of this magnetic state, and weak moments that the real metal lacks could hide an instability.", "r²SCAN can invent an imaginary mode in a magnetic metal: in our test it gave a stable ferromagnet (hcp Co) a large one, in two programs.", "The remaining notes are on the crystal's structure and ground state.", "Without a U, r²SCAN can turn an insulating sulfide or selenide with moments into a metal, as r²SCAN did GaV₄S₈ in our tests, though most such metals had no gap in HSE06 either.", "r²SCAN can give a metal moments that are too large, or that the real one lacks, and can choose the wrong order."], "caution": "Some of these results are doubtful; see the notes after them.", "structure": {"cell": {"a": 5.875, "b": 6.757, "c": 11.827}, "sites": [["Ba", "2a", 0, 0, 0], ["Ba", "2b", 0.5, 0, 0.3307], ["V", "4c", 0.2562, 0, 0.6569], ["Se", "4d", 0, 0.2453, 0.2523], ["S", "2a", 0, 0, 0.5066], ["S", "2b", 0.5, 0, 0.8187], ["S", "4e", 0.5, 0.2432, 0.5788]], "relaxed_in": "r²SCAN", "starting_structure": "a calculated one from the Materials Project"}, "values": {"conductivity_W_per_m_K": null}, "ground_state": {"method": "r²SCAN", "program": "dft", "energy_above_hull_meV_per_atom": 54, "magnetic_order": "ferromagnetic"}, "notes_on_the_results": {"notes": ["No conductivity was calculated, since the Boltzmann equation needs every phonon to be real.", "Harmonic force constants are symmetric, but those from this crystal's frozen waves depart from that by up to 1.6 eV/Å², where under 0.01 is usual. So the waves' forces are unsound, perhaps because the electrons didn't keep one state as the atoms moved, and they don't show whether the crystal would distort. None of the spectrum's numbers counts as a value.", "The imaginary modes weren't calculated again with more k-points, although too few can make one where the bands are steep.", "There are imaginary modes at 6 of the 6 wavevectors that were calculated. The lowest calculated mode is 425i cm⁻¹ at Γ. It has 50% of its kinetic energy on S and 46% on V. S moves furthest."], "on_the_method": {"known_error": "This calculation's forces are unsound, so the errors that the method had in our tests don't apply to it."}}, "run_times": {"this_property": ["r²SCAN single point, 83 runs (spin-polarised): from 24 s (10 atoms, 256 k-points) to 7.1 min (20 atoms, 128 k-points) on 16 vCPUs (AMD EPYC), summing to 5.1 h.", "phonopy, phonon spectrum and thermal properties from given force constants (10 atoms): 2 s on 4 vCPUs (Intel Xeon).", "phonopy, phonon density of states from given force constants (10 atoms): 2 s on 4 vCPUs (Intel Xeon).", "Together these used 82 vCPU-hours."]}}